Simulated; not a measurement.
{"formula": "CaNi2In", "space_group": "Pmma", "property": "Bader charges", "method": {"name": "r²SCAN, with Bader's analysis of the density", "program": "our DFT code", "known_error": "In our tests on over 100 crystals, our DFT code's and VASP's mean charges of an element differed by 0.01 e in the median, and by about 0.3 e at most, in perchlorates, where our DFT code's match a calculation with all the electrons."}, "notes": ["Sites are numbered by element in the order of the structure's list, and are given only where an element's atoms differ by 0.05 e or more.", "A Bader charge is not an oxidation state: in a salt it's usually smaller, and in an alloy it also counts how the atoms share the space.", "Our own script averages the atoms' charges, and gives any maximum of the density on a bond between two like atoms of a non-metal or metalloid to those atoms.", "Electrons between the atoms, as in an electride, count as an atom's unless the density has a maximum there."], "values": {"mean_charges_e": {"Ca": 1.32, "Ni": -0.44, "In": -0.44}, "charges_of_unlike_sites_e": {"Ni1": -0.4, "Ni2": -0.48}, "mean_basin_volumes_Å3": {"Ca": 13.7, "Ni": 14.9, "In": 28.2}}, "structure": {"cell": {"a": 5.054, "b": 4.01, "c": 7.077}, "sites": [["Ca", "2e", 0.25, 0, 0.2877], ["Ni", "2b", 0, 0.5, 0], ["Ni", "2e", 0.25, 0, 0.906], ["In", "2f", 0.25, 0.5, 0.6647]], "relaxed_in": "r²SCAN", "starting_structure": "a calculated one, made by putting other elements into a structure from the Materials Project or the Crystallography Open Database and relaxing it with the learned potential PET-OMat"}, "ground_state": {"method": "r²SCAN", "program": "our DFT code", "energy_above_hull_meV_per_atom": 7, "magnetic_order": "none"}, "run_times": {"this_property": ["Our DFT code, r²SCAN single point with Bader charges (8 atoms, 630 k-points): 46 s on 4 vCPUs (AMD EPYC)."]}}